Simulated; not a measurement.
{"formula": "SbSBr", "space_group": "Pnma", "property": "relaxed structure and ground state", "method": {"name": "r²SCAN", "program": "ABINIT 10.8.3", "in_general": "The crystal is relaxed with density functional theory in ABINIT, a plane-wave PAW code, using r²SCAN, a meta-GGA functional, with spin. DFT starts from a learned potential's guess (PET-MAD or PET-OMat) where that lies near the starting structure, and from the starting structure too where the guess goes far. A few collinear magnetic orders are tried wherever a moment survives, and the relaxation keeps the starting symmetry unless such an order lowers it. All this is at 0 K, for perfectly ordered crystals, without zero-point energy, spin–orbit coupling, a Hubbard U or long-range dispersion forces. ABINIT's PAW files are the JTH set, which was made with PBE."}, "structure": {"cell": {"a": 8.512, "b": 3.976, "c": 10.055}, "sites": [["Sb", "4c", 0.1111, 0.25, 0.1329], ["S", "4c", 0.3402, 0.25, 0.4584], ["Br", "4c", 0.0193, 0.25, 0.684]], "relaxed_in": "r²SCAN", "starting_structure": "a measured one from the Crystallography Open Database", "before_relaxation": {"space_group": "Pnma", "cell": {"a": 8.178, "b": 3.934, "c": 9.7}, "sites": [["Sb", "4c", 0.1231, 0.25, 0.1321], ["S", "4c", 0.337, 0.25, 0.4518], ["Br", "4c", 0.0132, 0.25, 0.6768]]}}, "values": {"volume_Å3_per_atom": 28.35, "density_g_per_cm3": 4.56, "formation_energy_eV_per_atom": -0.51, "band_gap_eV": 2.03, "least_direct_gap_eV": 2.12, "magnetic_order": "none"}, "measured": ["Measured at an unlisted temperature: a = 8.178 Å, b = 3.934 Å and c = 9.700 Å (Inushima, Journal of Physics and Chemistry of Solids 60, 587, 1999; COD 1521208). The relaxed volume is 9.1% larger. In the measured cell, the relaxed fractional coordinates put every atom within 0.10 Å of its measured place."], "notes_on_the_results": {"notes": ["Relaxed SbSBr: space group Pnma, 12 atoms in the primitive cell, 28.35 Å³ per atom, 4.56 g/cm³", "Neighbours: Sb has 3 S (1 at 2.48 and 2 at 2.68 Å) and 2 Br at 2.93 Å. S has 3 Sb (1 at 2.48 and 2 at 2.68 Å). Br has 2 Sb at 2.93 Å (86° apart). The shortest Sb–Sb distance is 3.83 Å.", "The strongest bonds, judged by their lengths, form chains, and the shortest contact between those is S–Br at 3.55 Å.", "Formation energy: −0.510 eV per atom, from rhombohedral Sb (space group R-3m), orthorhombic S₈ (space group Fddd) and solid Br₂ (space group Cmce).", "Magnetism: no moments survive from a start with parallel spins.", "Band gap (r²SCAN): 2.03 eV, indirect, from a point near k = (0, 0.22, 0) to a point near k = (0.25, 0, 0.33). The least direct gap is 2.12 eV, at a point near k = (0.25, 0, 0.33). Here k is in the reciprocal axes of the conventional cell."]}, "run_times": {"this_calculation": ["ABINIT, r²SCAN single point (12 atoms, 16 k-points, spin-polarised, light settings): 3.3 min on 16 vCPUs (AMD EPYC).", "The learned potential PET-OMat, finite-difference Hessian to precondition DFT's relaxation, 2 runs (12 atoms): 9 to 10 s each on 4 vCPUs (AMD EPYC).", "ABINIT, r²SCAN relaxation, 2 runs (12 atoms): 6.3 min (16 k-points, 4 steps) and 9.8 min (72 k-points, 3 steps) on 16 vCPUs (AMD EPYC).", "ABINIT, r²SCAN single point with band energies (12 atoms, 36 k-points, bands at 104 k-points): 5.0 min on 16 vCPUs (AMD EPYC).", "Together these used 6.5 vCPU-hours."]}}